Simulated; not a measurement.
{"formula": "HgHfGeO5", "space_group": "C2/c", "property": "refractive index and optical absorption", "method": {"name": "r²SCAN by independent particles, moved to HSE06's gap, without excitons, local fields, phonons or spin–orbit coupling", "program": "dft", "known_error": "In our tests on 54 crystals with direct gaps over 1.2 eV, it missed the refractive index measured below the gap by 3% on average, while Abbe numbers were about a quarter too high, and absorption near the edge was often only half the measured."}, "notes": ["If p, d or f levels of Hg form a band edge, spin–orbit coupling mixes them, which can brighten a weak or forbidden transition, though not one that parity forbids, and can shrink the spread between polarisations.", "The onsets share the error of HSE06's gap. In our tests on 31 oxides and halides of Zn, Cd, Ga, In, Ge, Sn or Sb, HSE06's gap was nearly always narrower than the measured one, by 0.55 eV on average.", "The remaining notes are on the crystal's structure and ground state.", "The gap in r²SCAN is typically 20 to 30% too narrow, by our tests."], "structure": {"cell": {"a": 7.437, "b": 8.835, "c": 7.809, "beta": 117.03}, "sites": [["Hg", "4e", 0, 0.3201, 0.25], ["Hf", "4a", 0, 0, 0], ["Ge", "4e", 0, 0.6674, 0.25], ["O", "4e", 0, 0.0812, 0.25], ["O", "8f", 0.0623, 0.2193, 0.603], ["O", "8f", 0.1886, 0.4646, 0.8852]], "relaxed_in": "r²SCAN", "starting_structure": "a calculated one from the Alexandria database"}, "values": {"refractive_index_at_long_wavelengths": 1.94, "electronic_permittivity": 3.75, "refractive_index_at_589_nm": 1.98, "refractive_index_at_589_nm_by_polarisation": {"at 23° from a": 1.91, "at 50° from c": 1.94, "along b": 2.08}, "birefringence_at_long_wavelengths": 0.152, "birefringence_at_589_nm": 0.166, "abbe_number": 29, "onset_of_direct_absorption_at_1_per_μm_eV": 3.81, "onset_above_band_gap_eV": 0.28, "onset_of_direct_absorption_at_10_per_μm_eV": 4.77, "direct_absorption_at_589_nm_per_μm": 0, "efficiency_of_an_ideal_solar_cell_0.5_μm_thick_by_direct_absorption_percent": 0.4}, "ground_state": {"method": "r²SCAN", "program": "dft", "energy_above_hull_meV_per_atom": 48, "magnetic_order": "none"}, "notes_on_the_results": {"notes": ["Every transition is moved up by 1.12 eV, which makes the least direct gap 3.62 eV, as in HSE06. The band gap in HSE06 is 3.53 eV, and without phonons nothing is absorbed between the two.", "The transition across r²SCAN's least direct gap, at Γ, is weak: its Kane energy 2|p|²/m is 0.54 eV, as a mean over polarisations. The first transition at that point whose mean Kane energy is 1 eV or more lies 0.91 eV higher.", "Some polarisation reaches 1 per μm at 3.64 eV, and at 4.24 eV all of them do, a spread of 0.60 eV. The first polarisation lies perpendicular to the bc plane and the last along b, 90° apart.", "Up to 11 eV, the mean ε₂, smoothed by 0.1 eV, has peaks of 2.4 at 5.8 eV, 4.1 at 8.0 eV and 3.3 at 9.7 eV."]}, "run_times": {"this_property": ["HSE06 single point with band energies (16 atoms, 45 k-points, bands at 5 k-points): 30 s on 16 vCPUs (Intel Xeon).", "r²SCAN single point with independent-particle optics (16 atoms, 100 k-points, 149 bands, k·p interpolation between the k-points): 67 s on 4 vCPUs (Intel Xeon).", "r²SCAN single point with independent-particle optics (16 atoms, 100 k-points, 1 k-point for the optics, 34 empty bands): 34 s on 4 vCPUs (Intel Xeon).", "Together these used 15 vCPU-minutes."]}}